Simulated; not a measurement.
{"formula": "HfCoAs", "space_group": "Pnma", "property": "Seebeck coefficient against doping and temperature", "of": {"carriers": "holes"}, "method": {"name": "Boltzmann equation at a constant relaxation time, on HSE06's bands with spin–orbit coupling, as our own script fitted them to its levels and r²SCAN's", "program": "The DFT code and BoltzTraP2 26.3.1", "known_error": "In our tests on five undoped semimetals at 300 K, it had the wrong sign in two, and missed the measured coefficients by 8 to 79 μV/K, while it gave another, Fe₂VAl, a false gap of about 1 eV. In later tests with the DFT code on ScAs and WSi₂, whose bands overlap by over 1 eV, it had the right signs, and missed their small coefficients by up to 7 μV/K. Our only test on a doped crystal whose bands overlap by over 0.1 eV in r²SCAN was Cu₃SbSe₄, which is really a semiconductor, and there it missed measured coefficients by up to 370 μV/K."}, "notes": ["BoltzTraP2 interpolated the bands from 665 k-points that symmetry leaves distinct, and misses further points near the edges by about 2 meV.", "Each mass is that of one parabolic band with as many holes and the same conductivity or Seebeck coefficient. Those are of the holes alone, and count the undoped crystal's own among them.", "The values without an axis are for grains of all orientations side by side.", "While one sign of carrier conducts, the coefficient depends on how the relaxation time changes with energy, and not on its length. The second set of values has scattering in proportion to the density of states, which in doped crystals missed measurements by more, nearly always falling short, and sometimes had the wrong sign. Among undoped semimetals it had the measured sign in CoSi, NbP, NbAs, TaAs and ScAs, but on r²SCAN's bands not in Fe₂VAl.", "Doping only moves the Fermi level in the static crystal's bands, which is crude at 10²¹ per cm³. Phonon drag and polarons are left out, and whether the crystal can be so doped or so heated isn't calculated.", "The remaining notes are on the crystal's structure and ground state.", "A real form can lie above another if it is made at high pressure or temperature. DFT can also misrank two forms, as r²SCAN puts rutile above anatase, and hcp Co above bcc.", "r²SCAN puts the magnetic metals Cr, Fe and Co too low in energy beside many of their compounds, so one that has been made can seem unstable, most of all where that element is among its competing phases."], "caution": "Some of these results are doubtful; see the notes after them.", "structure": {"cell": {"a": 6.431, "b": 3.797, "c": 7.195}, "sites": [["Hf", "4c", 0.0193, 0.25, 0.1875], ["Co", "4c", 0.1377, 0.25, 0.5637], ["As", "4c", 0.2683, 0.25, 0.8849]], "relaxed_in": "r²SCAN", "starting_structure": "a calculated one from the Materials Project"}, "values": {"net_doping_per_cm3": [1e+18, 1e+19, 1e+20, 1e+21], "seebeck_coefficient_microvolt_per_K": {"300 K": [-39, -36, -3, 64], "600 K": [-47, -45, -29, 78], "900 K": [-49, -48, -39, 52]}, "seebeck_coefficient_with_scattering_by_density_of_states_microvolt_per_K": {"300 K": [-14, -14, -21, -89], "600 K": [-43, -44, -47, -76], "900 K": [-50, -51, -54, -71]}, "seebeck_coefficient_by_axis_microvolt_per_K": {"a": {"300 K": [17, 18, 22, 42], "600 K": [24, 25, 34, 61], "900 K": [12, 13, 22, 70]}, "b": {"300 K": [-35, -32, 0, 67], "600 K": [-46, -44, -26, 82], "900 K": [-48, -47, -38, 53]}, "c": {"300 K": [-117, -116, -72, 94], "600 K": [-101, -100, -91, 89], "900 K": [-84, -83, -78, 31]}}, "conductivity_over_relaxation_time_1e18_per_ohm_m_s": {"300 K": [13, 13, 11, 21], "600 K": [18, 18, 17, 21], "900 K": [25, 25, 24, 24]}, "conductivity_over_relaxation_time_by_axis_1e18_per_ohm_m_s": {"a": {"300 K": [11, 11, 12, 19], "600 K": [11, 11, 12, 17], "900 K": [13, 13, 13, 17]}, "b": {"300 K": [20, 19, 18, 33], "600 K": [28, 28, 26, 33], "900 K": [39, 39, 38, 38]}, "c": {"300 K": [8.4, 8.0, 4.9, 11], "600 K": [15, 15, 13, 12], "900 K": [23, 23, 21, 17]}}, "undoped_seebeck_coefficient_microvolt_per_K": {"300 K": -39, "600 K": -47, "900 K": -49}, "undoped_seebeck_coefficient_with_scattering_by_density_of_states_microvolt_per_K": {"300 K": -14, "600 K": -43, "900 K": -50}, "undoped_seebeck_coefficient_by_axis_microvolt_per_K": {"a": {"300 K": 17, "600 K": 24, "900 K": 12}, "b": {"300 K": -35, "600 K": -46, "900 K": -48}, "c": {"300 K": -117, "600 K": -101, "900 K": -84}}, "undoped_conductivity_over_relaxation_time_1e18_per_ohm_m_s": {"300 K": 13, "600 K": 18, "900 K": 25}, "undoped_conductivity_over_relaxation_time_by_axis_1e18_per_ohm_m_s": {"a": {"300 K": 11, "600 K": 11, "900 K": 13}, "b": {"300 K": 20, "600 K": 28, "900 K": 39}, "c": {"300 K": 8.5, "600 K": 15, "900 K": 23}}, "undoped_carriers_of_each_sign_per_cm3": {"300 K": 6.6e+19, "600 K": 1.5e+20, "900 K": 3e+20}, "fermi_level_below_the_valence_band_top_eV": {"300 K": [0.14, 0.14, 0.18, 0.29], "600 K": [0.12, 0.13, 0.15, 0.25], "900 K": [0.1, 0.1, 0.11, 0.21]}, "conductivity_mass_in_electron_masses": {"300 K": [0.29, 0.3, 0.4, 1.3], "600 K": [0.66, 0.67, 0.76, 1.5], "900 K": [1.2, 1.2, 1.3, 1.7]}, "seebeck_mass_in_electron_masses": {"300 K": [0.39, 0.39, 0.5, 2.2], "600 K": [0.85, 0.86, 0.98, 2.1], "900 K": [1.5, 1.5, 1.6, 2.3]}, "highest_power_factor_over_relaxation_time_1e10_W_per_m_K2_s": {"300 K": 8.8, "600 K": 12, "900 K": 6.4}, "doping_at_that_power_factor_per_cm3": {"300 K": 1e+21, "600 K": 1e+21, "900 K": 1e+21}, "seebeck_coefficient_at_that_power_factor_microvolt_per_K": {"300 K": 64, "600 K": 78, "900 K": 52}, "overlap_of_these_bands_eV": 0.21}, "ground_state": {"method": "r²SCAN", "program": "dft", "energy_above_hull_meV_per_atom": 46, "magnetic_order": "none"}, "notes_on_the_results": {"notes": ["The bands are r²SCAN's, corrected by a fit to HSE06's own levels at 54 k-points. Near the edges the fit misses a point that is left out of it by about 17 meV, on average.", "The bands have an overlap of 0.21 eV, against an overlap of 0.16 eV in r²SCAN with spin–orbit coupling. A narrow gap or an overlap can change much with the method, and these results with it.", "Within 0.3 eV of their top, the valence bands have maxima at a point near k = (0.37, 0, 0) (2 valleys), at a point near k = (0.02, 0, 0.4) (2 valleys, 0.21 eV lower) and at Γ (one valley, 0.28 eV lower). Here k is in the reciprocal axes of the conventional cell. Valleys with a barrier of under 15 meV between them count as one.", "If the real crystal has a gap, even HSE06 may leave it too narrow or closed, since the structure was relaxed without one, which can move the bonds that set it.", "The undoped crystal's own electrons and holes change the coefficient by 10 μV/K or more up to 10²⁰ per cm³ at 300 K, up to 10²¹ at 600 K and up to 10²¹ at 900 K, and the second set's often at heavier doping and lower temperature too. Those values, of which some even have their sign reversed, hang on the overlap, and on giving electrons and holes the same relaxation time.", "The undoped values hang on the overlap, and the coefficient above all on the assumption that electrons and holes have the same relaxation time.", "The highest power factor is sought among the dopings of 10¹⁷ to 10²¹ per cm³ that give the coefficient the carriers' own sign, and leave the Fermi level within 0.5 eV of the overlap. At 300, 600 and 900 K it is still rising at one of those limits. At 300, 600 and 900 K its coefficient is under 100 μV/K in size, so the carriers' own conduction of heat would leave a poor thermoelectric.", "The remaining notes are on the crystal's structure and ground state.", "The crystal lies 46 meV per atom above another structure of this formula, one from Alexandria in space group F-43m.", "The ground state's bands, in r²SCAN, touch or overlap only slightly, and that functional can close a real gap."]}, "run_times": {"this_property": ["r²SCAN+SOC single point with band energies, 16 runs (12 atoms, 108 k-points): from 20 s (bands at 12 k-points) to 40 s (bands at 66 k-points) on 16 vCPUs, summing to 8.6 min.", "Gaussian-process model of a hybrid's correction to the bands, 4 runs: 3 to 4 s each on 4 vCPUs (Intel Xeon), summing to 15 s.", "HSE06+SOC single point with band energies, 7 runs (12 atoms, 45 k-points, bands at 6 k-points, light settings): 97 s to 3.1 min each on 32 vCPUs, summing to 14 min.", "BoltzTraP2, band interpolation and Boltzmann transport (12 atoms, 9 bands, 665 irreducible k-points): 21 s on 4 vCPUs (Intel Xeon).", "BoltzTraP2, band interpolation and search for valleys (12 atoms, 9 bands, 665 irreducible k-points): 19 s on 4 vCPUs (Intel Xeon).", "Together these used 10 vCPU-hours."]}}